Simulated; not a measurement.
{"formula": "Lu4(Te4O10)(SO4)4", "space_group": "P-1", "property": "relaxed structure and formation energy", "method": {"name": "r²SCAN", "program": "dft", "known_error": "On oxides and halides in our tests, it missed measured formation enthalpies by 0.07 eV per atom and volumes by 1% on average. Its competing phases and elements may have used any of our builds. Put on one zero, their energies agreed within 0.13 meV per atom in nine of ten, but about one magnetic run in fifty ended in another state."}, "notes": ["A learned potential took the relaxation's first steps, and DFT finished it. No distortion of lower symmetry was looked for, except any that an order of spins or orbitals brings, so the crystal may be unstable against one.", "The values with spin–orbit coupling rest on a further run, with no atom moved. All the others leave it out.", "The hull is built from a list of measured and predicted phases of these elements, in the same method. Most of those were relaxed by a learned potential and then loosely by DFT, which in a few left the potential's cell as it was.", "A label such as Lu1 counts that element's sites, in the structure's order.", "Our list of phases has no other structure of this formula, so none was compared.", "The gap in r²SCAN is typically 20 to 30% too narrow, by our tests."], "values": {"formation_energy_eV_per_atom": -2.079, "energy_above_hull_meV_per_atom": 0, "cohesive_energy_eV_per_atom": 5.03, "band_gap_eV": 4.25, "gap_is_direct": false, "least_direct_gap_eV": 4.27, "density_g_per_cm3": 5.27, "volume_Å3_per_atom": 14.55, "magnetic_order": "none", "formation_energy_with_spin_orbit_eV_per_atom": -2.071, "band_gap_with_spin_orbit_eV": 4.2, "least_direct_gap_with_spin_orbit_eV": 4.22, "dimensions_of_bonding": 3, "is_polar": false, "nearest_neighbours_Å": {"S–O": 1.47, "Te–O": 1.81, "Lu–O": 2.08}, "neighbours": {"Lu1": "6 O at 2.12 to 2.27 Å [LuO₆ octahedron, angles 80 to 105°]", "Lu2": "7 O at 2.08 to 2.43 Å [LuO₇ pentagonal bipyramid]", "Te1": "3 O (1 at 1.85, 1 at 1.86 and 1 at 1.94 Å) [TeO₃ trigonal pyramid]", "Te2": "4 O at 1.81 to 2.15 Å", "S1 and S2": "4 O at 1.47 to 1.49 Å", "O1, O2, O4, O5, O6, O7, O10 and O13": "1 S at 1.47 to 1.49 Å and 1 Lu at 2.19 to 2.30 Å", "O3, O8 and O9": "1 Te at 1.81 to 1.86 Å and 1 Lu at 2.08 to 2.17 Å", "O11 and O12": "2 Te at 1.92 to 2.15 Å and 1 Lu at 2.27 to 2.43 Å"}, "lowest_mixture_of_other_formulas": [{"formula": "Lu2Te4SO14", "space_group": "P-1", "share_of_atoms": 0.553, "formation_energy_eV_per_atom": -1.89, "structure_is_by_analogy": true}, {"formula": "Lu2(SO4)3", "space_group": "R-3c", "share_of_atoms": 0.447, "formation_energy_eV_per_atom": -2.295, "structure_is_from": "the Materials Project"}], "energy_above_that_mixture_meV_per_atom": -8}, "measured": ["Measured at 100 K: a = 5.289 Å, b = 8.193 Å, c = 13.144 Å, α = 89.03°, β = 87.53° and γ = 72.45° (Lin et al., Inorganic Chemistry, 2014; COD 4340763). The relaxed volume is 1.9% larger. In the measured cell, the relaxed fractional coordinates put every atom within 0.09 Å of its measured place.", "Measured: volume 14.28 Å³/atom (100 K, diffraction)."], "structure": {"cell": {"a": 5.336, "b": 8.216, "c": 13.218, "alpha": 88.82, "beta": 87.53, "gamma": 72.7}, "sites": [["Lu", "2i", 0.0946, 0.2312, 0.3798], ["Lu", "2i", 0.2349, 0.2247, 0.8739], ["Te", "2i", 0.4473, 0.5739, 0.365], ["Te", "2i", 0.458, 0.4451, 0.1169], ["S", "2i", 0.1126, 0.0845, 0.1265], ["S", "2i", 0.2693, 0.0764, 0.6211], ["O", "2i", 0.0479, 0.1901, 0.2191], ["O", "2i", 0.1078, 0.9813, 0.8938], ["O", "2i", 0.1278, 0.5889, 0.133], ["O", "2i", 0.1479, 0.1633, 0.7151], ["O", "2i", 0.1543, 0.1973, 0.0433], ["O", "2i", 0.1545, 0.9414, 0.596], ["O", "2i", 0.2165, 0.207, 0.5389], ["O", "2i", 0.254, 0.5647, 0.5754], ["O", "2i", 0.3091, 0.4013, 0.332], ["O", "2i", 0.3547, 0.9434, 0.1401], ["O", "2i", 0.3904, 0.4055, 0.9617], ["O", "2i", 0.409, 0.4182, 0.7718], ["O", "2i", 0.4451, 0.994, 0.3682]], "relaxed_in": "r²SCAN", "before_relaxation": {"source": "a measured one from the Crystallography Open Database", "space_group": "P-1", "cell": {"a": 5.289, "b": 8.193, "c": 13.144, "alpha": 89.03, "beta": 87.53, "gamma": 72.45}, "sites": [["Lu", "2i", 0.0926, 0.233, 0.3799], ["Lu", "2i", 0.239, 0.2222, 0.8733], ["Te", "2i", 0.4417, 0.5771, 0.3664], ["Te", "2i", 0.4601, 0.4461, 0.1175], ["S", "2i", 0.1028, 0.0887, 0.126], ["S", "2i", 0.2686, 0.0752, 0.6215], ["O", "2i", 0.0376, 0.1946, 0.2193], ["O", "2i", 0.1219, 0.9741, 0.8951], ["O", "2i", 0.1273, 0.5858, 0.1339], ["O", "2i", 0.1384, 0.1599, 0.7154], ["O", "2i", 0.1482, 0.2015, 0.0432], ["O", "2i", 0.159, 0.9392, 0.5934], ["O", "2i", 0.2189, 0.2067, 0.5395], ["O", "2i", 0.2571, 0.559, 0.5733], ["O", "2i", 0.3103, 0.4022, 0.3321], ["O", "2i", 0.3437, 0.9439, 0.1396], ["O", "2i", 0.3943, 0.4027, 0.9617], ["O", "2i", 0.4114, 0.4146, 0.7705], ["O", "2i", 0.4455, 0.9924, 0.3649]]}}, "notes_on_the_results": {"notes": ["Through its 6 O, Lu1 shares corners with 2 Te and 4 S. Through its 7 O, Lu2 shares an edge with 1 Te, and corners with 3 Te and 4 S. Through its 3 O, Te1 shares corners with 3 Lu and 1 Te (Te–O–Te 116°). Through its 4 O, Te2 shares edges with 1 Lu and 1 Te, and corners with 2 Lu and 1 Te (Te–O–Te 116°). Through its 4 O, each S shares corners with 4 Lu.", "The formation energy is relative to hcp Lu (ferromagnetic in r²SCAN, unlike the real metal; the moments lower that metal by about 25 meV per Lu atom), trigonal Te, orthorhombic S₈ and O₂ molecules.", "The relaxed crystal is itself among the listed phases, and the Materials Project or the COD lists a sample in its space group.", "No moments survive from a start with parallel spins.", "The band gap is indirect, from a point near k = (0.37, 0.18, −0.17) to a point near k = (0.43, 0.33, 0). At their nearest, the two edges' k-points lie 0.15 Å⁻¹ apart. The least direct gap lies at a point near k = (0.44, 0.29, −0.02). Here k is in the reciprocal axes of the conventional cell."]}, "run_times": {"relaxation_and_ground_state": ["The learned potential PET-MAD, first guess at the structure, which DFT may not use (38 atoms): 19 s on 4 vCPUs (AMD EPYC).", "r²SCAN single point, 3 runs (38 atoms): from 16 s (12 k-points) to 61 s (84 k-points) on 4 vCPUs (AMD EPYC), summing to 2.1 min.", "r²SCAN relaxation (38 atoms, 24 k-points, 10 steps): 85 s on 4 vCPUs (Intel Xeon 6975P-C).", "r²SCAN single point with band energies (38 atoms, 24 k-points, bands at 82 k-points): 63 s on 16 vCPUs (Intel Xeon).", "r²SCAN single point with band energies (38 atoms, 24 k-points, bands at 39 k-points): 50 s on 4 vCPUs (AMD EPYC 9R45).", "r²SCAN+SOC single point with band energies (38 atoms, 12 k-points, bands at 15 k-points): 4 s on one H100 GPU.", "Together these used 36 vCPU-minutes and 4 s of an H100."]}}